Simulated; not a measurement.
{"formula": "K2SiF6", "space_group": "Fm-3m", "property": "lattice thermal conductivity", "of": {"temperature_K": 300}, "method": {"name": "the phonons' Boltzmann equation with three-phonon, four-phonon and isotope scattering, and wave-like tunnelling between branches, on forces from r²SCAN", "program": "The DFT code, phono3py 4.13 and FourPhonon 1.3, with our own scripts for the force constants", "known_error": "In our tests near 300 K, some in PBEsol, crystals that were too anharmonic for this method or had imaginary modes came out at 0.3 to 4 times the measured value."}, "notes": ["Wavevectors q are in the reciprocal axes of the conventional cell.", "The remaining notes are on the crystal's structure and ground state.", "The gap of a halide in r²SCAN is typically 25 to 35% too narrow, by our tests."], "caution": "Some of these results are doubtful; see the notes after them.", "structure": {"cell": {"a": 8.041}, "sites": [["K", "8c", 0.25, 0.25, 0.25], ["Si", "4a", 0, 0, 0], ["F", "24e", 0.2109, 0, 0]], "relaxed_in": "r²SCAN", "starting_structure": "a measured one from the Crystallography Open Database"}, "values": {"conductivity_W_per_m_K": null}, "ground_state": {"method": "r²SCAN", "program": "dft", "energy_above_hull_meV_per_atom": 0, "magnetic_order": "none"}, "notes_on_the_results": {"notes": ["The conductivity isn't settled, since at 300 K the calculated widths of its phonons are on average 20.8% of their frequencies, counting none as over 100%, and we trust this perturbation theory only up to 8%. Without four-phonon scattering, whose calculated rates are unsure once they are so high, the mean width would be 6.6%. The fitted force constants give no imaginary phonon.", "The solution itself came to 0.99 W/(m K), as a mean over directions. That and the figures below may be far off, and count as no values. In our tests, crystals that were too anharmonic mostly came out at 0.4 to 0.9 times their measured conductivities, but CuI at 4 times. The force constants were fitted to the forces in 56 randomly displaced supercells, with Born charges found by perturbation theory with r²SCAN.", "The heat capacity is 2.28 MJ/(m³ K). In displacements as large as classical thermal motion's, the cubic forces are 15% of the harmonic ones. The strongest bonds set that figure, which says little of a loosely held atom. Over all the modes, most of which carry little heat, the phonons' widths are on average 20.8% of their frequencies, and would be 6.6% without four-phonon scattering. Four-phonon collisions make 30% of the scattering of those that carry the heat.", "Half of the heat is carried by phonons below 43 cm⁻¹, and nine tenths below 105, in a spectrum that reaches 805 and whose widest gap runs from 513 to 646. Half is carried by free paths of over 4.5 nm, in modes that hold 1.0% of the heat capacity. Half is carried by phonons that are faster than 2.0 km/s, and half by those that live longer than 2.3 ps. These medians follow whichever modes still carry the heat, so more scattering can raise them.", "By frequency, in steps of 20 cm⁻¹ from zero, the shares of the heat are 14, 33, 21, 15, 5, 4, 2, 0, 1 and 0%, with 5% above 200. By branch, counted from the lowest at each wavevector, the first 6 carry 33, 30, 19, 1, 0 and 7%, and the other 21 together 10%.", "These are the 8 modes with the largest shares of the heat on this mesh of 1,331 wavevectors, each with its number of equivalent wavevectors, its frequency, speed and lifetime, and their joint share: branch 3 at q = (1/11, 1/11, 1/11), ×8, 25 cm⁻¹, 3.8 km/s, 7.7 ps, 5.5%; branch 1 at q = (1/11, 1/11, 1/11), ×8, 13 cm⁻¹, 2.0 km/s, 25 ps, 5.0%; branch 2 at q = (1/11, 1/11, 1/11), ×8, 13 cm⁻¹, 2.0 km/s, 25 ps, 5.0%; branch 1 at q = (2/11, 2/11, 0), ×12, 21 cm⁻¹, 1.9 km/s, 23 ps, 4.9%; branch 3 at q = (2/11, 0, 0), ×6, 28 cm⁻¹, 3.6 km/s, 9.0 ps, 4.2%; branch 3 at q = (3/11, 1/11, 1/11), ×24, 46 cm⁻¹, 3.5 km/s, 3.0 ps, 3.9%; branch 1 at q = (3/11, 1/11, 1/11), ×24, 26 cm⁻¹, 2.1 km/s, 5.8 ps, 2.8%; branch 3 at q = (2/11, 2/11, 0), ×12, 40 cm⁻¹, 3.5 km/s, 3.6 ps, 2.6%. The modes nearest Γ also stand for the longer waves that the mesh misses, so their shares, and those of the lowest frequencies, depend on the mesh. The four-phonon rates are sampled at random, so the lifetime and share of a mode that is scattered mostly that way can be far off.", "It would be 91% higher without four-phonon scattering, the same with one isotope of each element, and the same by relaxation times, which treat every collision as resisting the flow. The rise without four-phonon scattering is more than those collisions' share suggests, partly since it rests on modes with little other scattering, which are sampled coarsely. Tunnelling between modes gives 31% of it, or 0.31 W/(m K), which is left out of the shares of the heat above. Our own correction for the longest sound waves, which phono3py's mesh samples poorly, gives 9% of the conductivity. In grains of 100 nm, whose walls scatter every phonon, it is 0.90 W/(m K), or 91% as much. Of the heat in those grains, tunnelling aside, half is carried below 47 cm⁻¹ and nine tenths below 111, and the lowest three branches carry 80%. Tunnelling isn't calculated again for the mean values without four-phonon scattering, with one isotope of each element and in grains, but is held at 0.31 W/(m K).", "By the fitted force constants, the lowest optical mode at Γ is 71 cm⁻¹, with 100% of its kinetic energy on F; and the lowest mode of the waves that double the cell, at L, is 51 cm⁻¹, moving the atoms mostly across the wavevector, with 56% of its kinetic energy on F, 28% on K and 16% on Si.", "At 300 K its phonons are strongly damped. Heat then also shifts their frequencies, which is left out, and can change the value by a third or more.", "A separate calculation of its harmonic spectrum, by frozen waves, found no imaginary mode at its own wavevectors."]}, "run_times": {"this_property": ["Drawing of randomly displaced supercells: 1 s on 4 vCPUs (AMD EPYC).", "r²SCAN single point, 60 runs: from 5 s (27 atoms, 9 k-points) to 40 s (36 atoms, 9 k-points) on 4 vCPUs, summing to 19 min.", "r²SCAN DFPT permittivity and Born charges with their ground state (9 atoms, 4×4×4 k-mesh, further k-points of its own for the field's response): 11 s on 4 vCPUs (Intel Xeon 6975P-C).", "phono3py and FourPhonon, phonon Boltzmann transport with three-phonon scattering and randomly sampled four-phonon processes, after a fit of force constants to given forces (9 atoms, 1,331 three-phonon q-points): 61 s on 16 vCPUs (AMD EPYC).", "Together these used 93 vCPU-minutes."]}}